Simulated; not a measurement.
{"formula": "Li4NiPd3O8", "space_group": "C2/m", "property": "band gap", "method": {"name": "HSE06, without phonons or spin–orbit coupling", "program": "dft", "known_error": "In our tests on 44 magnetic insulators of 3d metals, HSE06 missed the measured gap, mostly an edge of absorption, by 0.7 eV on average, and was usually too wide."}, "notes": ["HSE06 can hold up moments and open a false gap in a compound that is really a metal, as many with one d electron or a mixed valence are.", "The remaining notes are on the crystal's structure and ground state.", "r²SCAN+U can choose the wrong magnetic order, or give one to a crystal that really has none."], "structure": {"cell": {"a": 10.709, "b": 5.835, "c": 5.686, "beta": 118.8}, "sites": [["Li", "2a", 0, 0, 0], ["Li", "2b", 0, 0.5, 0], ["Li", "4f", 0.25, 0.25, 0.5], ["Ni", "2c", 0, 0, 0.5], ["Pd", "2d", 0, 0.5, 0.5], ["Pd", "4e", 0.25, 0.25, 0], ["O", "4i", 0.2093, 0, 0.1993], ["O", "4i", 0.2396, 0, 0.7433], ["O", "8j", 0.0339, 0.2576, 0.7719]], "relaxed_in": "r²SCAN+U (U = 2.4 eV on Ni)", "starting_structure": "a calculated one from the Alexandria database"}, "values": {"band_gap_eV": 1.53, "gap_type": null, "least_direct_gap_eV": null, "sizes_of_the_largest_moments_within_atomic_spheres_μB": {"Ni": 1.71}}, "ground_state": {"method": "r²SCAN+U", "program": "dft", "energy_above_hull_meV_per_atom": 78, "band_gap_eV": 0.47, "magnetic_order": "antiferromagnetic"}, "notes_on_the_results": {"notes": ["Whether the gap is direct is left open, since the calculated cell, of 32 atoms, is nearly 4 copies of a smaller one, whose bands it folds together."]}, "run_times": {"this_property": ["HSE06 single point with band energies (32 atoms, 24 k-points, bands at 5 k-points, spin-polarised): 2.2 min on 16 vCPUs (Intel Xeon)."]}}